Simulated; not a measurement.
{"formula": "MgCrSi2O6", "space_group": "C2/c", "property": "orbital make-up of the electronic states", "method": {"name": "r²SCAN+U (U = 1 eV on Cr), with Löwdin's projections of the states", "program": "our DFT code", "known_error": "In our tests on eleven compounds of Cr to Ni, VASP's U, which acts on other orbitals than our DFT code's, gave the d states 1 to 9 points more of the valence edge, in one made the lowest empty state another band's, and moved the d states' centre up by up to 0.4 eV and the anion's p down by up to 0.6 in the five where those were compared, while another choice of orbitals often changes a share by 10 to 60% of itself."}, "notes": ["Our DFT code projects the states on free atoms' orbitals, made orthogonal by Löwdin's method, and our own script averages over energy, so counts and shares are approximate.", "A shell's centre is the mean energy of the middle 80% of its filled states, over all its element's atoms, and its marks are the means around their 10% and 90% points. Its count includes its share of the bonds, so a formally empty shell has one too.", "Energies are from the valence-band top, and states are counted down to −12 eV. A shell may have gaps between its marks, so its centre is a mean and needn't be a level. Weight in a distant band can pull a mark far out, and the centre too.", "The U lowers the filled states of the shell that it acts on and raises the empty ones, so these figures depend on its size.", "The shares of the highest filled and the lowest empty state are means over any states that are degenerate with them. Those within 0.3 eV can differ, since a flatter band nearby can outweigh that state.", "The rest of the states lies in shells that aren't named, such as most elements' outer s, or in no orbital, as between the atoms. Most metals' empty p shells aren't projected on, so their neighbours' counts and shares take in part of that weight.", "The remaining notes are on the crystal's structure and ground state.", "In our tests on oxides, the gap in r²SCAN with a U missed measured ones by 0.5 eV on average, and was about as often too wide as too narrow.", "r²SCAN+U can choose the wrong magnetic order, or give one to a crystal that really has none."], "caution": "Some of these results are doubtful; see the notes after them.", "values": {"filled_shells": {"Cr 3d": {"electrons_per_atom": 4.4, "centre_eV": -2.14, "lower_mark_eV": -6.5, "upper_mark_eV": -0.1}, "Si 3p": {"electrons_per_atom": 0.9, "centre_eV": -7.93, "lower_mark_eV": -10.1, "upper_mark_eV": -5.2}, "O 2p": {"electrons_per_atom": 5.2, "centre_eV": -6.2, "lower_mark_eV": -9.3, "upper_mark_eV": -4.1}}, "shares_within_0.3_eV_of_the_valence_band_top_percent": {"Cr 3d": 76, "O 2p": 17, "Si 3p": 1, "the rest": 6}, "shares_within_0.3_eV_of_the_conduction_band_bottom_percent": {"Cr 3d": 72, "O 2p": 12, "Si 3p": 3, "the rest": 13}, "shares_of_the_highest_filled_state_percent": {"Cr 3d": 75, "O 2p": 18, "Si 3p": 1, "the rest": 6}, "shares_of_the_lowest_empty_state_percent": {"Cr 3d": 74, "O 2p": 10, "Si 3p": 4, "the rest": 12}}, "structure": {"cell": {"a": 9.527, "b": 9.254, "c": 4.958, "beta": 103.1}, "sites": [["Mg", "4e", 0, 0.2727, 0.25], ["Cr", "4e", 0, 0.9035, 0.25], ["Si", "8f", 0.202, 0.4108, 0.7881], ["O", "8f", 0.1189, 0.2767, 0.6289], ["O", "8f", 0.123, 0.1023, 0.1402], ["O", "8f", 0.1536, 0.4441, 1.0856]], "relaxed_in": "r²SCAN+U (U = 1 eV on Cr)", "starting_structure": "a calculated one from the Materials Project"}, "ground_state": {"method": "r²SCAN+U", "program": "our DFT code", "energy_above_hull_meV_per_atom": 80, "magnetic_order": "antiferromagnetic"}, "notes_on_the_results": {"notes": ["What a shell has below the lowest energy that is counted, as in the 2s bands of N, O and F, is left out, so its count can be short. That limit may run through a band here, so the marks and centres of Si 3p may depend on it.", "The remaining notes are on the crystal's structure and ground state.", "The crystal's relaxation moved far from the starting structure.", "Another structure of this formula, one from the Materials Project in space group Pbca, lies 42 meV per atom below the crystal.", "The lowest calculated mixture of competing phases rests on the fitted energy of Cr, with which that metal's compounds are usually off by 0.1 eV for each of its atoms, and seldom by over 0.3. Alloys and other metal-rich compounds of Cr are left out in r²SCAN+U, and one of them might lower the mixture.", "The electrons with a U may settle in several states, and this is the lowest that a search found in this cell."]}, "run_times": {"this_property": ["Our DFT code, r²SCAN+U single point with density of states (40 atoms, 45 k-points, 432-point k-mesh for the density of states, spin-polarised): 2.5 min on 16 vCPUs (AMD EPYC)."]}}